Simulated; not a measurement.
{"formula": "Ta4Fe4Si7", "space_group": "I4/mmm", "property": "electric field gradients and quadrupole couplings", "method": {"name": "r²SCAN", "program": "dft", "known_error": "In our tests on 74 crystals, none a known magnet or with a U, 83 quadrupole couplings lay typically 10% from the measured ones, but small ones can be far off, and in four salts with nearly degenerate d orbitals Fe's Mössbauer splittings were mostly 1.6 to 3 times too large."}, "notes": ["The gradients are for atoms at rest. Vzz is the tensor's principal value of largest size. A coupling is the size of eQVzz/h, for the isotope's tabulated quadrupole moment Q (Stone, IAEA, INDC(NDS)-0833, 2021). A site's number counts its element's sites in the structure's order.", "Spin–orbit coupling is left out, which can move the gradients at and beside Ta. In our tests it moved some heavy elements' by next to nothing, and Bi's in Bi₂Se₃ by over half.", "The gradients are those of the magnetic state, whose order, uneven filling of the orbitals or slight distortion can give a site a gradient or an asymmetry that the structure's symmetry forbids. Where it makes a site's atoms differ, the largest is given. An NQR line leaves out the hyperfine field of that order, which would split it.", "The remaining notes are on the crystal's structure and ground state.", "r²SCAN can give a metal moments that are too large, or that the real one lacks, and can choose the wrong order."], "caution": "Some of these results are doubtful; see the notes after them.", "structure": {"cell": {"a": 12.691, "c": 4.867}, "sites": [["Ta", "8h", 0.3665, 0.3665, 0], ["Ta", "8i", 0.1889, 0, 0], ["Fe", "16k", 0.1494, 0.6494, 0.25], ["Si", "4e", 0, 0, 0.2502], ["Si", "8h", 0.2074, 0.2074, 0], ["Si", "8i", 0.4067, 0, 0], ["Si", "8j", 0.2059, 0.5, 0]], "relaxed_in": "r²SCAN", "starting_structure": "a calculated one from the Materials Project"}, "values": {"sites": {"Ta1": {"Vzz_1e21_V_per_m2": 11.9, "asymmetry": 0.76, "Vzz_axis": "at right angles to c (towards a neighbouring Si)", "isotope": "181Ta", "quadrupole_coupling_size_MHz": 914, "highest_NQR_line_MHz": 184}, "Ta2": {"Vzz_1e21_V_per_m2": 13.2, "asymmetry": 0.46, "Vzz_axis": "at right angles to c (towards a neighbouring Si)", "isotope": "181Ta", "quadrupole_coupling_size_MHz": 1012, "highest_NQR_line_MHz": 212}, "Fe": {"Vzz_1e21_V_per_m2": -2.41, "asymmetry": 0.61}, "Si1": {"Vzz_1e21_V_per_m2": 2.89, "asymmetry": 0.0}, "Si2": {"Vzz_1e21_V_per_m2": -3.81, "asymmetry": 0.18}, "Si3": {"Vzz_1e21_V_per_m2": 4.65, "asymmetry": 0.08}, "Si4": {"Vzz_1e21_V_per_m2": -3.92, "asymmetry": 0.19}}}, "ground_state": {"method": "r²SCAN", "program": "dft", "energy_above_hull_meV_per_atom": 0, "magnetic_order": "antiferromagnetic"}, "notes_on_the_results": {"notes": ["By Löwdin's projections, Ta1's d orbitals hold 4.26 electrons, and dxy + dx²−y² − (dxz + dyz)/2 − dz² is +0.05, with z along the axis of Vzz; Ta2's d orbitals hold 4.26 electrons, and dxy + dx²−y² − (dxz + dyz)/2 − dz² is +0.06, with z along the axis of Vzz. These counts move charge from anions to cations, so they compare only between sites with like neighbours, and to about 0.03 electron. A positive imbalance makes Vzz more positive, but uneven p orbitals, which aren't counted, often outweigh it.", "At Fe, Si1, Si2, Si3 and Si4, a coarser mesh of k-points may change the gradient by up to a quarter, or by 0.04 × 10²¹ V/m² where it is small."]}, "run_times": {"this_property": ["r²SCAN single point with electric field gradients, 2 runs (30 atoms, spin-polarised): 80 s (160 k-points) and 2.3 min (375 k-points) on 16 vCPUs (AMD EPYC).", "r²SCAN single point (30 atoms, 320 k-points, spin-polarised): 2.6 min on 16 vCPUs (AMD EPYC).", "Together these used 1.7 vCPU-hours."]}}